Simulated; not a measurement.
{"formula": "Na6MnO4", "space_group": "P6_3mc", "property": "magnetic ground state among collinear orders", "method": {"name": "r²SCAN+U (U = 1.7 eV on Mn)", "program": "dft", "known_error": "On oxides and halides with a U in our tests, it told rightly whether a magnet has a net moment or is an antiferromagnet in 158 of 184, missed measured ordered moments by 0.3 μB on average, and gave an order to 10 of 11 that really have none. Its competing phases and elements may have used one too. Put on one zero, their energies agreed within 0.13 meV per atom in nine of ten, but about one magnetic run in fifty ended in another state."}, "notes": ["The moments are spins alone, and a site's is that within a sphere whose radius is about 0.4 of its atom's shortest bond.", "A label such as O1 counts that element's sites, in the structure's order.", "In our tests on oxides of divalent Mn or Ni, the gap in r²SCAN with a U was mostly too narrow, by up to 1.8 eV."], "caution": "Some of these results are doubtful; see the notes after them.", "structure": {"cell": {"a": 7.636, "c": 5.867}, "sites": [["Na", "6c", 0.1401, 0.8599, 0], ["Na", "6c", 0.4616, 0.5384, 0.3316], ["Mn", "2b", "1/3", "2/3", 0.7262], ["O", "2b", "1/3", "2/3", 0.0697], ["O", "6c", 0.1869, 0.8131, 0.6088]], "relaxed_in": "r²SCAN+U (U = 1.7 eV on Mn)", "starting_structure": "a calculated one from the Materials Project"}, "values": {"magnetic_order": "ferromagnetic", "kind_of_order_is_decided_in_this_method": false, "net_moment_μB_per_formula_unit": 5.0, "magnetisation_T": 0.39, "site_moments_μB": {"Mn": 3.91, "O1": 0.07, "O2": 0.06}, "list_of_orders": [{"order": "spins opposed in 1/3 of the Mn–Mn pairs at 5.30 Å", "energy_meV_per_magnetic_atom": -0.6}, {"order": "spins opposed in half of the Mn–Mn pairs at 5.30 Å", "energy_meV_per_magnetic_atom": -0.4}, {"order": "spins opposed in 2/3 of the Mn–Mn pairs at 5.30 Å", "energy_meV_per_magnetic_atom": -0.2}, {"order": "parallel spins", "energy_meV_per_magnetic_atom": 0}, {"order": "spins opposed in all of the Mn–Mn pairs at 5.30 Å", "energy_meV_per_magnetic_atom": 0.2}]}, "ground_state": {"method": "r²SCAN+U", "program": "dft", "energy_above_hull_meV_per_atom": 14}, "notes_on_the_results": {"notes": ["By their coarse meshes of k-points, the list's energies can be several meV off.", "The lowest orders that were compared lie within 1 meV per magnetic atom of each other, so in this method the crystal would order only below about 10 K, if at all, unless other pairs of spins couple more strongly.", "The magnetic order is undecided, since the lowest states are too close to rank with confidence. One of them has opposed spins and no net moment, and the values are for another.", "No state is clearly lower than this one, of those found from five collinear starts. The list's distances and energies, per Mn, are from rougher runs with fewer k-points, on the structure relaxed from parallel spins. With the full k-points, and relaxed only where that promised a gain, the best other state lies 0.6 meV per Mn lower. That is so slight that parallel spins are shown by convention. The gap depends on the order: in r²SCAN+U and on the same k-points, another state, with opposed spins and no net moment, has a gap that is 0.14 eV wider."]}}